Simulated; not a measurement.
{"formula": "Na2AcPaSe4", "space_group": "P2/m", "property": "plasma frequency and Fermi velocity", "method": {"name": "r²SCAN+rVV10", "program": "The DFT code and BoltzTraP2 26.3.1", "known_error": "In our tests on 28 metals, its plasma frequencies missed the measured ones by 13% in the median and were mostly too high, most of all in the magnets Fe and FeSn, at 1.7 and 2.6 times the measured."}, "notes": ["BoltzTraP2 interpolated the bands from 372 irreducible k-points. The sums over the Fermi surface are at 300 K, without spin–orbit coupling. The plasma frequency is Drude's, unscreened. All electrons are taken to have one mean free path λ, which isn't calculated. Correlations that make electrons heavier are left out.", "In reality an actinide's 5f bands are much changed by spin–orbit coupling and by correlation, which are left out, so these figures are only a rough guide wherever those bands reach the Fermi level.", "These are the figures of the magnetic order that is given, and can change much with that order.", "The remaining notes are on the crystal's structure and ground state.", "Few compounds of Pa have been made, so a missing competing phase is likelier than usual.", "A partly filled 5f shell has several states in r²SCAN, and a calculation can end in one that is up to 0.1 eV per atom above the lowest, with another gap and another ranking of the magnetic orders.", "r²SCAN puts the filled 5f levels of protactinium too high and the empty ones too low, which can close a gap.", "r²SCAN+rVV10 can give a metal moments that are too large, or that the real one lacks, and can choose the wrong order."], "caution": "Some of these results are doubtful; see the notes after them.", "structure": {"cell": {"a": 7.372, "b": 4.295, "c": 7.519, "beta": 109.79}, "sites": [["Na", "1a", 0, 0, 0], ["Na", "1f", 0, 0.5, 0.5], ["Ac", "1e", 0.5, 0.5, 0], ["Pa", "1g", 0.5, 0, 0.5], ["Se", "2m", 0.2499, 0, 0.7346], ["Se", "2n", 0.2579, 0.5, 0.2652]], "relaxed_in": "r²SCAN+rVV10", "starting_structure": "a calculated one from the Alexandria database"}, "values": {"plasma_frequency_eV": 0.74, "rms_fermi_velocity_1e5_m_per_s": 1.58, "resistivity_times_mean_free_path_1e-16_ohm_m2": 157, "lowest_plasma_frequency_eV": 0.41, "highest_plasma_frequency_eV": 0.88, "resistivity_times_mean_free_path_along_best_axis_1e-16_ohm_m2": 106, "resistivity_times_mean_free_path_along_worst_axis_1e-16_ohm_m2": 520}, "ground_state": {"method": "r²SCAN+rVV10", "program": "dft", "energy_above_hull_meV_per_atom": 55, "magnetic_order": "antiferromagnetic", "kind_of_order_is_decided_in_this_method": false}, "notes_on_the_results": {"notes": ["The plasma frequency is 0.88 eV along b, 0.84 along c and 0.41 normal to the bc plane, with a root mean square of 0.74. On their own k-mesh, these sums have 0.24 states per eV and atom at the Fermi level.", "The resistivity times λ is 106 × 10⁻¹⁶ Ω m² along b, 129 along c and 520 normal to the bc plane, with a harmonic mean of 157.", "In this method it has few carriers, whose number rests on a slight overlap of the bands, so these figures are only rough.", "The remaining notes are on the crystal's structure and ground state.", "The ground state's moments on protactinium are the spins alone, without the orbital moments that spin–orbit coupling brings. The real moments on protactinium, and their order, may be quite different, or they may vanish.", "The magnetic order is undecided, since the lowest states are too close to rank with confidence.", "Spin–orbit coupling takes the ground state's density of states at the Fermi level from 0.28 to 0.42 per eV per atom."]}, "run_times": {"this_property": ["r²SCAN+rVV10 single point with band energies, 5 runs (16 atoms, 210 k-points, spin-polarised): from 2.2 min (bands at 56 k-points) to 6.7 min (bands at 320 k-points) on 16 vCPUs, summing to 21 min.", "BoltzTraP2, band interpolation and Boltzmann transport, 3 runs (16 atoms, 12 bands): from 3 s (56 irreducible k-points) to 4 s (372 irreducible k-points) on 4 vCPUs (AMD EPYC), summing to 10 s.", "Together these used 5.5 vCPU-hours."]}}